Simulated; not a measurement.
{"formula": "ZnGeAs0.75P1.25", "space_group": "I-42d", "property": "random alloy", "of": {"alloy": "ZnGe(As1-xPx)2", "x": 0.625}, "method": {"name": "r²SCAN on a special quasirandom cell of 112 atoms, at 0 K and without the entropy of mixing; the gap is HSE06's without spin–orbit coupling, self-consistent on one k-point, plus what a dense mesh adds in the end members, and with degenerate band edges averaged", "program": "The DFT code, and icet 4.0 for the arrangement", "known_error": "In our tests on 14 alloys of tetrahedral semiconductors, the gap (with spin–orbit coupling, where that was calculated) was on average 0.2 eV narrower than the measured one (mostly at low temperature); outside the nitrides the bowing was on average 0.1 eV off, and usually too small; and six alloys' interaction parameters lay on average 0.03 eV from those fitted to phase diagrams, usually above."}, "notes": ["A point with no name holds a band edge of an end member, and in the alloy may lie on a valley's slope.", "The distances are means over each shared site's 4 nearest atoms.", "Coordinates of k are in the reciprocal axes of the conventional cell."], "structure": {"cell": {"a": 5.53, "c": 10.904}, "sites": [["Zn", "4a", 0, 0, 0], ["Ge", "4b", 0, 0, 0.5], [{"As": 0.375, "P": 0.625}, "8d", 0.2529, 0.25, 0.125]], "relaxed_in": "r²SCAN", "starting_structure": "one between the relaxed ZnGeAs2 and ZnGeP2, both begun in the structure of ZnGeAs2, which is a measured one from the Crystallography Open Database"}, "values": {"band_gap_eV": 1.73, "band_gap_with_spin_orbit_eV": 1.69, "gap_type": "indirect", "valence_top_at": "Γ", "conduction_bottom_at": "zone-boundary point k = (0.5, 0.5, 0)", "least_direct_gap_eV": 1.82, "gaps_to_the_conduction_edge_at_other_points_eV": {"near k = (0.14, 0, 1)": 1.73}, "bowing_at_this_x_eV": 0.21, "end_members_gaps_in_this_structure_eV": {"ZnGeAs2": 1.04, "ZnGeP2": 1.89}, "mixing_energy_meV_per_atom": 5.4, "interaction_parameter_eV_per_shared_site": 0.046, "formation_energy_eV_per_atom": -0.261, "density_g_per_cm3": 4.64, "volume_Å3_per_atom": 20.84, "volume_above_vegards_law_percent": -0.1, "mean_nearest_neighbour_distances_Å": {"Zn–As": 2.44, "Zn–P": 2.37, "Ge–As": 2.42, "Ge–P": 2.35}}, "ground_state": {"method": "r²SCAN", "program": "dft", "energy_above_hull_meV_per_atom": 5}, "notes_on_the_results": {"notes": ["The gap with spin–orbit coupling is HSE06's, less the 0.04 eV that the coupling takes from r²SCAN's gap in this cell.", "The bowing is of the gap from Γ to zone-boundary point k = (0.5, 0.5, 0), which is 1.31 eV in ZnGeAs2 and 2.06 in ZnGeP2.", "The structure is the supercell's average, in ZnGeAs2's symmetry, and the atoms lie up to 0.15 Å from its sites. A learned potential took the relaxation's first steps, and DFT finished it.", "The formation energy is relative to hcp Zn, diamond Ge, black P (measured enthalpies usually start from red P or else from white P, which lies higher) and black As (not its usual form)."]}, "run_times": {"this_property": ["r²SCAN single point, 3 runs (8 atoms): from 9 s (75 k-points, spin-polarised) to 9 s (200 k-points) on 4 vCPUs (AMD EPYC), summing to 27 s.", "r²SCAN relaxation (8 atoms, 5×5×5 k-mesh, 5 steps): 12 s on 4 vCPUs (AMD EPYC).", "r²SCAN single point with band energies, 2 runs (8 atoms, 147 k-points): 9 s (bands at 13 k-points) and 14 s (bands at 70 k-points) on 4 vCPUs (AMD EPYC).", "The learned potential PET-MAD, first guess at the structure, which DFT may not use (8 atoms): 13 s on 4 vCPUs (Intel Xeon).", "r²SCAN single point, 4 runs (8 atoms): from 16 s to 23 s (both of those: 112 k-points) on 4 vCPUs, summing to 77 s.", "r²SCAN relaxation (8 atoms, 75 k-points, 5 steps): 12 s on 4 vCPUs (Intel Xeon).", "r²SCAN relaxation (112 atoms, 2×2×2 k-mesh, 4 steps): 2.7 min on 16 vCPUs (Intel Xeon).", "r²SCAN single point with band energies, 4 runs (8 atoms): from 8 s (14 k-points, bands at 4 k-points) to 27 s (75 k-points, bands at 62 k-points) on 4 vCPUs (Intel Xeon), summing to 58 s.", "r²SCAN single point with band energies (112 atoms, 1 k-point, bands at 7 k-points): 2.4 min on 16 vCPUs (Intel Xeon).", "The learned potential PET-MAD, relaxations of the shaken end members, with the choice of their supercell (112 atoms): 32 s on 4 vCPUs (Intel Xeon).", "HSE06 single point with band energies, 4 runs (8 atoms, bands at 4 k-points): from 13 s (14 k-points) to 43 s (5×5×5 k-mesh) on 16 vCPUs, summing to 1.7 min.", "icet and the learned potential PET-MAD, search for a special quasirandom structure, and its relaxation to start DFT from (112 atoms): 32 s on 4 vCPUs (Intel Xeon).", "r²SCAN+SOC single point with band energies, 2 runs (8 atoms, 14 k-points, bands at 4 k-points): 16 to 24 s each on 4 vCPUs (Intel Xeon).", "r²SCAN+SOC single point with band energies (112 atoms, 1 k-point, bands at 2 k-points): 3.0 min on 16 vCPUs (Intel Xeon).", "HSE06 single point with unfolded bands (112 atoms, 1 k-point, bands at 3 k-points): 48 min on 32 vCPUs (Intel Xeon).", "Together these used 29 vCPU-hours.", "Its runs, timed or not, include those on its pure end members."]}}